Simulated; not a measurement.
{"title": "Selective deposition: binding and first reactions of MoOF₄ [tetrafluorooxomolybdenum] on bare TiN(100)", "notation": "A star marks what is bound to the surface.", "series": [{"series": "Selective deposition: MoOF₄ [tetrafluorooxomolybdenum] on each surface", "what_changes": "the surface"}, {"series": "Selective deposition: each precursor on bare TiN(100)", "what_changes": "the precursor"}], "method": {"slab": "The slab was cut from the bulk crystal, with 4 atomic layers. The lowest 2 are held at the bulk's places. For this record DFT relaxed all but the 52 held atoms of the slab's 104 (Ti₅₂N₅₂), in a periodic cell of 10.77 by 10.77 Å at 90° (1.16 nm²) that is 25 Å high.", "dft": "Plane-wave PAW DFT, with a cutoff of 570 eV (around which the plane waves fade out), a 3×3 mesh of k-points centred on Γ, Gaussian smearing of 0.2 eV and a dipole correction. Each gas is one molecule in a box, at the same cutoff. Structures were converged on r²SCAN+rVV10's own forces, to 0.03 eV/Å unless a doubt says otherwise, by our optimiser, in which a learned potential only chooses the next point. Each energy is then a single point with a search for lower electronic states, magnetic ones included. The values in optB88-vdW, rev-vdW-DF2 and RPBE are such single points on r²SCAN+rVV10's structures, and not those methods' own minima or saddles. RPBE has no dispersion term, so can put a state that dispersion binds, as it does a large adsorbed molecule, far too high.", "search_for_poses": "Poses of the whole molecule were proposed by the learned potential PET-MAD-S 1.6.0 and another learned potential, from 208 starts and by brief heating. DFT relaxed 3 of the lowest. The bound state is the lowest that stayed whole, of those and of the reactions' own starts, and a lower one may exist.", "search_for_reactions": "The sorts of reaction were chosen by rule, from the molecule's groups and the face's sites. Each was searched with the potential PET-MAD (PET-MAD-S 1.6, learned from r²SCAN without spin), with D3(BJ) added, from many docked starts at a few sites of each kind and from the lowest poses, by climbing from half-made bonds and by driving them. DFT followed the likeliest paths of the likeliest sorts, going by their tops and by how firmly their products are held. A product is its own path's, and a lower one may lie at another site. A saddle has a negative curvature in DFT, and was followed down on both sides. No barrier was searched for between the gas, the bound state and a path's own start. A lower path, or another reaction altogether, may exist.", "warnings": "The optimiser's points go through the program's interface for dynamics, which can warn of a trajectory's energy whenever the search jumps to an unrelated structure. A real change of electronic state at a given structure shows against its single point, and is then listed as a doubt.", "states": "All of these are r²SCAN+rVV10's, unless a key names another method. An atom's number is its place in the cell, and a bonded neighbour is any atom within about 1.3 times the sum of the covalent radii, which at a saddle can be a mere contact. Energies count from the surface before the step, with any arriving gas far away. An imaginary wavenumber is from DFT's curvature along a direction that the optimiser's model gave, so its size is a lower limit. Atoms' moments are Hirshfeld's. Where a molecule has no bound empty level, its LUMO is a state of its box. A d band's centre is taken from 10 eV below the Fermi level to 5 eV above. The dipole is the whole cell's, and is positive where its positive end is on top. Lists of vibrations hold the other atoms still, and so can give a smaller imaginary one. Positions are those of the molecule and the atoms that hold it, with the vacuum along +z."}, "known_errors": ["This method's transition states missed our check against measurements: r²SCAN+rVV10 put 18 of 19, mostly of small molecules on silicon and metals, lower against the gas than experiments do, and was off by 0.38 eV on average (76% of their mean size, or 3.7 decades in a rate at 250 °C), and rev-vdW-DF2 by 0.30 eV (59%). A second check judged r²SCAN+rVV10's mean errors by pass marks that we fixed beforehand. Its measurements are mostly of small molecules, and its desorptions mostly of weakly bound ones, near 200 K. The 55 free-energy barriers to desorption from metals were 22% off, mostly too high, which passes, but is no better than guessing one value for all (rev-vdW-DF2 was 30% off, mostly too low, and misses). Without Au and Ag r²SCAN+rVV10's error is 32%, which would miss. The 31 on bare oxides and graphite were 18% off, which passes (rev-vdW-DF2 was 29% off, and misses). The 20 prefactors of desorption were 1.5 decades off, mostly too high, which only just passes, but is no better than guessing one value for all. The 16 free-energy barriers to a first reaction on metals were 26% off, mostly too low, which misses (rev-vdW-DF2 was 26% off, mostly too low, and misses). The 14 free-energy barriers to a layer's decomposition on metals were 51% off, mostly too high, which misses, and is no better than guessing one value for all (rev-vdW-DF2 was 50% off, and misses). The worst was four times too high, in a perfect layer that left its fragments no free site, and 3 more layers gave no value. The 10 chances that a precursor reacts at a collision were 4.2 decades off, too high in 8, which misses, and is no better than guessing one value for all (rev-vdW-DF2 was 4.0 decades off, too high in 8, and misses). About half of those references are our estimates from the dose that saturates a face, whereas the calculation is for its best site. The 12 chances that H₂ or CH₄ reacts at a collision with a metal were 1.6 decades off, too high in 12, which passes (rev-vdW-DF2 was 1.0 decades off, too high in 10, and passes). The 43 full layers' densities were 27% off, which misses. On metals the outcome was right for 42 of 43 molecules that react on heating, and 18 of 27 that leave whole, which misses. Another 5 of its slowest cases hadn't ended. No rate was checked for a precursor of Mo, Ru or Hf, on a native oxide, or for any precursor on a layer.", "In r²SCAN+rVV10, 39 bound states moved by 0.02 eV on average (1% of the binding), and by 0.2 eV at most. The tops of 34 fastest reactions moved by 0.11 eV (11% of the barrier): four were lower by 0.1 to 0.5 eV, and three were higher, the worst by 0.8 and 1.2 eV. Once a slower reaction's top fell by 0.5 eV, which made it the fastest. Both searches share their potentials and their rules for sites, so they can miss the same path.", "Outside the rates, energies are electronic ones, extrapolated to no smearing, with no zero-point, thermal or entropy terms and no spin–orbit coupling. They hold for this slab and coverage, and the slab's size wasn't varied for this case.", "The face is one ideal slab, without steps, defects or impurities other than any that its description names, and it carries one such molecule in each cell.", "These are calculated steps on ideal slabs, and no forecast of whether or where a film grows, even where the methods agree. A rule that we built on such steps called 22 of 50 published cases of selective deposition rightly (44%), where always saying “no selectivity” gets 25."], "binding": {"value": {"quantity": "adsorption energy, which is negative where it binds. With its sign turned it's the barrier to desorption, if none lies in the way of adsorption", "eV": {"r²SCAN+rVV10": -5.26, "optB88-vdW": -4.47, "rev-vdW-DF2": -4.16, "RPBE": -2.81}, "agreement": "The slab's 3 methods with dispersion agree on the sign, and span 1.10 eV, or 21% of r²SCAN+rVV10's value. RPBE, without dispersion, has the same sign as r²SCAN+rVV10."}, "relaxed_poses_above_the_lowest_in_r²SCAN+rVV10_eV": "0.00, 0.36, 0.36. These are the relaxations' own energies, before any search for a lower magnetic state.", "held_by": "1 bond between its O and the face's Ti, 3 bonds between its F and the face's Ti and 1 bond between its Mo and the face's N", "shortest_distances_Å": {"its O to the face's Ti": 1.79, "its F to the face's Ti": 1.99, "its Mo to the face's N": 2.11}, "its_most_stretched_bond": "Mo–O, by 18%", "states": {"the surface alone": {"bonded_neighbours_Å": {"Ti79": "N66 2.00, N104 2.12, N101 2.12, N92 2.12, N102 2.12", "Ti84": "N71 2.00, N97 2.12, N93 2.12, N92 2.12, N96 2.12"}, "bader_charges_e": {"Ti79": 1.84, "Ti84": 1.84}, "work_function_eV": 2.79, "d_band_centres_from_the_fermi_level_eV": {"Ti79": 0.6, "Ti84": 0.6}, "dipole_e_Å": -0.14}, "the free molecule": {"bonded_neighbours_Å": {"Mo105": "O106 1.65, F109 1.84, F107 1.84, F108 1.84, F110 1.84", "O106": "Mo105 1.65", "F107": "Mo105 1.84"}, "bader_charges_e": {"Mo105": 3.0, "O106": -0.69, "F107": -0.58}, "homo_lumo_gap_eV": {"r²SCAN+rVV10": 4.72}}, "the bound molecule": {"bonded_neighbours_Å": {"Ti79": "O106 1.79, N101 2.06, N102 2.15, N104 2.16, N92 2.20, N66 2.34", "Ti84": "F107 1.99, N97 2.05, N96 2.13, N71 2.13, N93 2.13, N92 2.21", "Mo105": "F109 1.88, F108 2.07, F110 2.07, F107 2.12, O106 1.95, N92 2.11", "O106": "Ti79 1.79, Mo105 1.95", "F107": "Ti84 1.99, Mo105 2.12"}, "bader_charges_e": {"Ti79": 2.02, "Ti84": 1.96, "Mo105": 2.23, "O106": -1.04, "F107": -0.74, "sum over the atoms from the gas": -1.66}, "moments_muB": {"cell": 1.74, "Ti79": 0.08, "Ti84": 0.03, "Mo105": 1.65, "O106": 0.09, "F107": 0.06}, "work_function_eV": 4.83, "dipole_e_Å": -1.48}}, "vibrations": {"method": "r²SCAN+rVV10, harmonic, with imaginary wavenumbers written as negative", "moving_atoms": "F4MoNO", "zero_point_energy_less_the_reactants_eV": -0.0, "wavenumbers_per_cm": [647, 615, 578, 494, 481, 464, 454, 431, 415, 358, 343, 334, 248, 210, 180, 152, 147, 141, 136, 91, 72]}, "positions_Å": "N66 9.11 8.29 10.26; N71 13.25 9.11 10.26; Ti79 9.03 8.27 12.60; Ti80 10.76 10.84 12.38; Ti83 11.61 6.56 12.38; Ti84 13.34 9.13 12.39; N92 11.17 8.70 12.38; N93 12.86 11.20 12.33; N96 13.69 7.03 12.33; N97 15.35 9.53 12.36; N101 7.03 7.86 12.36; N102 8.67 10.38 12.32; N104 9.51 6.19 12.32; Mo105 11.18 8.70 14.48; O106 9.26 8.32 14.37; F107 13.26 9.11 14.38; F108 10.81 10.73 14.40; F109 11.31 8.72 16.36; F110 11.62 6.68 14.39"}, "reactions": [{"sort": "scission of its Mo–F bond", "equation": "MoOF₄ → MoOF₃* + F*", "reacting_bonds": {"where_the_path's_search_began": "with only the ligand brought to a Ti atom bonded to five N", "bonds_to_break": ["Mo105–F110"], "pairs_that_the_search_drew_together": ["F110–Ti89"]}, "outcome": "One saddle was found on the path.", "values": [{"quantity": "barrier, from the bound molecule to the highest saddle", "eV": {"r²SCAN+rVV10": 1.21, "optB88-vdW": 0.93, "rev-vdW-DF2": 0.91, "RPBE": 1.05}, "agreement": "The slab's 3 methods with dispersion span 0.30 eV, or 25% of r²SCAN+rVV10's value."}, {"quantity": "energy of the highest saddle, from the reactants apart", "eV": {"r²SCAN+rVV10": -4.05, "optB88-vdW": -3.55, "rev-vdW-DF2": -3.25, "RPBE": -1.77}, "agreement": "The slab's 3 methods with dispersion agree on the sign, and span 0.80 eV, or 20% of r²SCAN+rVV10's value. RPBE, without dispersion, has the same sign as r²SCAN+rVV10."}, {"quantity": "reaction energy with all the products on the surface, from the reactants apart", "eV": {"r²SCAN+rVV10": -5.47, "optB88-vdW": -4.87, "rev-vdW-DF2": -4.56, "RPBE": -3.05}, "agreement": "The slab's 3 methods with dispersion agree on the sign, and span 0.91 eV, or 17% of r²SCAN+rVV10's value. RPBE, without dispersion, has the same sign as r²SCAN+rVV10."}], "states": [{"state": "the path's start", "is": "a minimum", "energy_eV": -5.16, "lengths_Å": {"Mo105–F110": 2.03, "F110–Ti89": 2.04}, "bonded_neighbours_Å": {"Ti89": "F110 2.04, N101 2.13, N102 2.13, N98 2.14, N97 2.14, N76 2.19", "Mo105": "O106 1.76, F107 1.89, F110 2.03, F108 2.09, F109 2.13, N102 2.09", "F110": "Mo105 2.03, Ti89 2.04"}, "bader_charges_e": {"Ti89": 1.88, "Mo105": 2.34, "F110": -0.71, "sum over the atoms from the gas": -1.44}, "work_function_eV": 4.65, "dipole_e_Å": -1.36, "other_bonds_since_the_reactants": "Ti79–O106, Ti80–F108, Ti81–F109 and N102–Mo105 formed"}, {"state": "the saddle", "is": "a saddle", "energy_eV": -4.05, "lengths_Å": {"Mo105–F110": 2.92, "F110–Ti89": 2.02}, "imaginary_wavenumber_per_cm": 144, "bonded_neighbours_Å": {"Ti89": "F110 2.02, N97 2.14, N101 2.14, N102 2.18, N98 2.20, N76 2.26", "Mo105": "O106 1.83, F107 1.86, F108 2.07, F109 2.17, N102 2.08", "F110": "Ti89 2.02, Ti88 2.37"}, "bader_charges_e": {"Ti89": 1.86, "Mo105": 1.97, "F110": -0.75, "sum over the atoms from the gas": -1.88}, "work_function_eV": 4.37, "dipole_e_Å": -1.17, "other_bonds_since_the_reactants": "Ti79–O106, Ti80–F108, Ti81–F109, Ti88–F110 and N102–Mo105 formed"}, {"state": "the path's end", "is": "a minimum", "energy_eV": -5.47, "lengths_Å": {"Mo105–F110": 4.49, "F110–Ti89": 3.58}, "bonded_neighbours_Å": {"Ti89": "F107 2.04, N101 2.12, N97 2.12, N76 2.14, N102 2.15, N98 2.15", "Mo105": "O106 1.81, F107 2.01, F108 2.05, F109 2.17, N102 2.04", "F110": "Ti88 1.80"}, "bader_charges_e": {"Ti89": 1.9, "Mo105": 1.82, "F110": -0.67, "sum over the atoms from the gas": -2.04}, "work_function_eV": 4.12, "dipole_e_Å": -1.02, "other_bonds_since_the_reactants": "Ti79–O106, Ti80–F108, Ti81–F109, Ti88–F110, Ti89–F107 and N102–Mo105 formed"}], "vibrations_at_its_top": {"method": "r²SCAN+rVV10, harmonic, with imaginary wavenumbers written as negative", "moving_atoms": "F4MoNOTi", "zero_point_energy_less_the_reactants_eV": -0.01, "wavenumbers_per_cm": [717, 657, 608, 508, 497, 429, 405, 394, 390, 370, 323, 276, 272, 255, 247, 236, 224, 206, 192, 154, 132, 106, 83, -133]}, "positions_Å": {"the saddle": "N76 6.63 9.94 10.29; Ti79 9.07 8.24 12.48; Ti80 10.86 10.80 12.34; Ti81 8.24 12.47 12.41; Ti88 4.99 7.49 12.33; Ti89 6.58 9.85 12.55; N97 4.48 9.57 12.24; N98 6.18 12.01 12.36; N101 7.09 7.80 12.21; N102 8.69 10.35 12.36; Mo105 8.45 10.11 14.41; O106 9.11 8.41 14.43; F107 7.25 10.36 15.80; F108 10.42 10.75 14.30; F109 8.35 12.28 14.37; F110 5.86 8.79 14.11", "the path's end": "N76 6.63 9.94 10.26; Ti79 9.09 8.28 12.54; Ti80 10.85 10.79 12.35; Ti81 8.27 12.51 12.39; Ti88 4.96 7.44 12.55; Ti89 6.62 9.92 12.41; N97 4.54 9.53 12.33; N98 6.19 12.03 12.33; N101 7.02 7.84 12.30; N102 8.71 10.42 12.28; Mo105 8.62 10.00 14.28; O106 9.04 8.26 14.52; F107 6.61 9.93 14.45; F108 10.55 10.67 14.36; F109 8.29 12.15 14.35; F110 4.94 7.42 14.35"}}, {"sort": "scission of its Mo–O bond", "equation": "MoOF₄ → MoF₄* + O*", "reacting_bonds": {"where_the_path's_search_began": "with only the ligand brought to a Ti atom bonded to five N", "bonds_to_break": ["Mo105–O106"], "pairs_that_the_search_drew_together": ["O106–Ti91"]}, "outcome": "One saddle was found on the path.", "values": [{"quantity": "barrier, from the bound molecule to the highest saddle", "eV": {"r²SCAN+rVV10": 2.14, "optB88-vdW": 1.96, "rev-vdW-DF2": 2.02, "RPBE": 2.05}, "agreement": "The slab's 3 methods with dispersion span 0.18 eV, or 8% of r²SCAN+rVV10's value."}, {"quantity": "energy of the highest saddle, from the reactants apart", "eV": {"r²SCAN+rVV10": -3.12, "optB88-vdW": -2.51, "rev-vdW-DF2": -2.14, "RPBE": -0.76}, "agreement": "The slab's 3 methods with dispersion agree on the sign, and span 0.98 eV, or 31% of r²SCAN+rVV10's value. RPBE, without dispersion, has the same sign as r²SCAN+rVV10."}, {"quantity": "reaction energy with all the products on the surface, from the reactants apart", "eV": {"r²SCAN+rVV10": -4.52, "optB88-vdW": -3.61, "rev-vdW-DF2": -3.2, "RPBE": -1.94}, "agreement": "The slab's 3 methods with dispersion agree on the sign, and span 1.32 eV, or 29% of r²SCAN+rVV10's value. RPBE, without dispersion, has the same sign as r²SCAN+rVV10."}], "states": [{"state": "the saddle", "is": "a saddle", "energy_eV": -3.12, "lengths_Å": {"Mo105–O106": 2.55, "O106–Ti91": 1.87}, "imaginary_wavenumber_per_cm": 117, "bonded_neighbours_Å": {"Ti91": "O106 1.87, N104 2.02, N101 2.07, N103 2.34, N100 2.41, N78 2.57", "Mo105": "F109 1.89, F110 2.03, F107 2.10, F108 2.11, N92 2.12, O106 2.55", "O106": "Ti91 1.87, Ti79 2.04, Mo105 2.55"}, "bader_charges_e": {"Ti91": 1.97, "Mo105": 1.88, "O106": -1.1, "sum over the atoms from the gas": -2.04}, "moments_muB": {"cell": 1.03, "Ti91": -0.02, "Mo105": 1.24, "O106": 0.01}, "work_function_eV": 4.75, "dipole_e_Å": -1.42, "other_bonds_since_the_reactants": "Ti79–O106, Ti80–F108, Ti83–F110, Ti84–F107 and N92–Mo105 formed, and N78–Ti91 parted"}, {"state": "the path's end", "is": "a minimum", "energy_eV": -4.52, "lengths_Å": {"Mo105–O106": 4.86, "O106–Ti91": 1.63}, "bonded_neighbours_Å": {"Ti91": "O106 1.63, N103 2.17, N100 2.18, N104 2.20, N101 2.21", "Mo105": "N92 2.00, F109 2.04, F108 2.05, F110 2.05, F107 2.06", "O106": "Ti91 1.63"}, "bader_charges_e": {"Ti91": 2.0, "Mo105": 1.88, "O106": -0.93, "sum over the atoms from the gas": -2.02}, "moments_muB": {"cell": 1.6, "Ti91": 0.0, "Mo105": 2.11, "O106": 0.0}, "work_function_eV": 4.1, "dipole_e_Å": -1.01, "other_bonds_since_the_reactants": "Ti79–F109, Ti80–F108, Ti83–F110, Ti84–F107 and N92–Mo105 formed, and N78–Ti91 parted"}]}], "rates": {"about": "Rates are by transition-state theory, from each named method's energies on r²SCAN+rVV10's structures, with a value for each temperature. The spread is the range of the methods' logarithms. rev-vdW-DF2 and optB88-vdW are close kin, so their agreement shows little. Gases are ideal, with their translation, rigid rotation, symmetry number and spin. Calculated vibrations are r²SCAN+rVV10's harmonic ones, of the whole molecule and of the surface's light atoms that it engages. A small imaginary one counts as real, and any under 50 cm⁻¹ is raised to that. Estimated vibrations come from a rule of ours, which turns a gas's rigid motions into soft vibrations and is fitted to calculated ones, so their prefactors are only typical ones. On 919 calculated states, most of them outside that fit, it misses the free energy's thermal part by 12% on average (about 13-fold in a rate at 280 °C), and by far more with bulky ligands, so it's shifted to match a like calculated state where there is one. Every site is taken to cover 0.2 nm², to match the calculated one, to ignore its neighbours and to trap each molecule that strikes it while it's empty. Desorption follows from that by detailed balance. “At once” marks a constant over kT/h, about 10¹³ s⁻¹, where this theory fails and no spread is given. A reaction's rate is how fast an unreacted site is converted for good, if that were its only reaction. A product can fall back until its by-product leaves, or until a further step uses it up, which is assumed to take a second. Only the time that a site spends unreacted is counted, so a rate can exceed that step's. The rate includes the wait for a molecule, so it can't exceed the collisions, and methods that all reach that limit may still differ on the barrier. Tunnelling, other conformers and a weakly bound molecule's free gliding are left out, so the spread isn't the whole error. These are single steps on an ideal face, and not rates of growth.", "celsius": [150, 250, 350, 450], "gas_pressure_Pa": 10, "log10_collisions_with_a_site_per_second": [4.3, 4.2, 4.2, 4.2], "the_whole_molecule": {"vibrations": "calculated", "entropy_of_adsorption_J_per_mol_K_at_250_C_and_1_bar": -191, "desorption": {"log10_prefactor_per_second_at_250_C": 18.0, "arrhenius_activation_energy_eV_at_250_C": {"r²SCAN+rVV10": 5.18, "rev-vdW-DF2": 4.08, "optB88-vdW": 4.39}, "log10_rate_constant_per_second": {"r²SCAN+rVV10": [-43.7, -31.9, -23.9, -18.1], "rev-vdW-DF2": [-30.6, -21.3, -15.0, -10.5], "optB88-vdW": [-34.3, -24.3, -17.5, -12.7], "spread": [13.1, 10.6, 8.9, 7.6]}}, "log10_share_of_sites_taken_if_it_did_not_react": {"r²SCAN+rVV10": [0.0, 0.0, 0.0, 0.0], "rev-vdW-DF2": [0.0, 0.0, 0.0, 0.0], "optB88-vdW": [0.0, 0.0, 0.0, 0.0], "spread": [0.0, 0.0, 0.0, 0.0]}}, "reactions": [{"equation": "MoOF₄ → MoOF₃* + F*", "note": "By r²SCAN+rVV10 at 350 °C its product mostly falls back, so its rate rests on the assumed further step, and would be higher if that is quicker.", "vibrations": "calculated", "over_its_transition_state_from_the_bound_molecule": {"log10_prefactor_per_second_at_250_C": 12.5, "arrhenius_activation_energy_eV_at_250_C": {"r²SCAN+rVV10": 1.21, "rev-vdW-DF2": 0.91, "optB88-vdW": 0.93}, "log10_rate_constant_per_second": {"r²SCAN+rVV10": [-1.8, 0.9, 2.8, 4.1], "rev-vdW-DF2": [1.7, 3.7, 5.1, 6.2], "optB88-vdW": [1.5, 3.6, 5.0, 6.1], "spread": [3.5, 2.8, 2.3, 2.1]}}, "log10_reverse_rate_constant_per_second": {"r²SCAN+rVV10": [-3.9, -0.7, 1.5, 3.1], "rev-vdW-DF2": [-2.7, 0.3, 2.3, 3.8], "optB88-vdW": [-2.8, 0.2, 2.2, 3.7], "spread": [1.2, 1.0, 0.8, 0.7]}, "log10_rate_of_first_reaching_its_product_per_site_per_second": {"r²SCAN+rVV10": [-1.8, 0.9, 2.8, 3.8], "rev-vdW-DF2": [1.6, 3.6, 4.1, 4.2], "optB88-vdW": [1.5, 3.5, 4.1, 4.1], "spread": [3.4, 2.7, 1.3, 0.4]}, "log10_rate_per_site_per_second_if_it_were_the_only_reaction": {"r²SCAN+rVV10": [-1.8, 0.8, 1.3, 1.0], "rev-vdW-DF2": [1.6, 3.2, 2.8, 2.4], "optB88-vdW": [1.5, 3.1, 2.8, 2.3], "spread": [3.4, 2.4, 1.5, 1.4]}}, {"equation": "MoOF₄ → MoF₄* + O*", "note": "By r²SCAN+rVV10 at 350 °C its product mostly falls back, so its rate rests on the assumed further step, and would be higher if that is quicker.", "vibrations": "calculated and estimated", "over_its_transition_state_from_the_bound_molecule": {"log10_prefactor_per_second_at_250_C": 12.5, "log10_rate_constant_per_second": {"r²SCAN+rVV10": [-12.9, -8.0, -4.7, -2.4], "rev-vdW-DF2": [-11.5, -6.9, -3.8, -1.5], "optB88-vdW": [-10.9, -6.4, -3.4, -1.2], "spread": [2.0, 1.6, 1.3, 1.2]}}, "log10_rate_per_site_per_second_if_it_were_the_only_reaction": {"r²SCAN+rVV10": [-12.9, -8.2, -6.4, -5.5], "rev-vdW-DF2": [-12.0, -9.6, -8.1, -7.1], "optB88-vdW": [-11.1, -8.7, -7.4, -6.4], "spread": [1.8, 1.4, 1.7, 1.6]}}]}, "run_times": ["placing of the adsorbate's starts, by geometry alone: 2 s on 4 vCPUs (Intel Xeon).", "relaxations with a learned potential, and not DFT, 2 runs (110 atoms): 1 to 22 s each on one shared H100.", "anneals by molecular dynamics, and relaxations with a learned potential, and not DFT, 3 runs (110 atoms): 22 to 46 s each on one shared H100.", "search for poses with the learned potential PET-MAD-S 1.6.0 and D3 (110 atoms): 613 s on 16 vCPUs (Intel Xeon).", "r²SCAN+rVV10 relaxation, with the learned potential PET-MAD choosing the steps, 4 runs (104 to 110 atoms): 157 to 431 s each on 16 vCPUs (AMD EPYC, Intel Xeon).", "r²SCAN+rVV10 single point, with a search for lower electronic states, 8 runs (104 to 110 atoms): 654 to 1,795 s each on 16 vCPUs (AMD EPYC, Intel Xeon).", "r²SCAN+rVV10 relaxation of a molecule in the DFT code, with the learned potential PET-MAD choosing the steps (6 atoms): 30 s on 8 vCPUs (AMD EPYC).", "r²SCAN+rVV10 single point of a molecule in the DFT code, with a search for lower electronic states (6 atoms): 47 s on 8 vCPUs (AMD EPYC).", "search for the step's paths with the learned potential PET-MAD and D3(BJ), 2 runs (110 atoms): 3,225 to 4,451 s each on 16 vCPUs (AMD EPYC).", "r²SCAN+rVV10 search for saddles and their ends in the DFT code, with the learned potential PET-MAD choosing the steps, 2 runs (110 atoms): 5,558 to 6,084 s each on 16 vCPUs (AMD EPYC).", "rev-vdW-DF2 single point of a molecule in the DFT code, with a search for lower electronic states (6 atoms): 29 s on 8 vCPUs (AMD EPYC).", "optB88-vdW single point of a molecule in the DFT code, with a search for lower electronic states (6 atoms): 25 s on 8 vCPUs (AMD EPYC).", "RPBE single point of a molecule in the DFT code, with a search for lower electronic states (6 atoms): 22 s on 8 vCPUs (Intel Xeon).", "rev-vdW-DF2 single point, with a search for lower electronic states (104 atoms): 333 s on 16 vCPUs (AMD EPYC).", "optB88-vdW single point, with a search for lower electronic states (104 atoms): 364 s on 16 vCPUs (AMD EPYC).", "RPBE single point, with a search for lower electronic states (104 atoms): 372 s on 16 vCPUs (AMD EPYC).", "rev-vdW-DF2 single points on 3 structures in the DFT code, with a search for lower electronic states (110 atoms): 1,998 s on 16 vCPUs (Intel Xeon).", "optB88-vdW single points on 3 structures in the DFT code, with a search for lower electronic states (110 atoms): 1,702 s on 16 vCPUs (AMD EPYC).", "RPBE single points on 3 structures in the DFT code, with a search for lower electronic states (110 atoms): 1,662 s on 16 vCPUs (AMD EPYC).", "r²SCAN+rVV10 search for saddles and their ends in the DFT code, with the learned potential PET-MAD choosing the steps (110 atoms): 21,765 s on 32 vCPUs (Intel Xeon).", "r²SCAN+rVV10 single point, with a search for lower electronic states, 3 runs (110 atoms): 336 to 1,015 s each on 32 vCPUs (AMD EPYC, Intel Xeon).", "rev-vdW-DF2 single points on 3 structures in the DFT code, with a search for lower electronic states (110 atoms): 828 s on 32 vCPUs (AMD EPYC).", "optB88-vdW single points on 3 structures in the DFT code, with a search for lower electronic states (110 atoms): 1,728 s on 32 vCPUs (Intel Xeon).", "RPBE single points on 3 structures in the DFT code, with a search for lower electronic states (110 atoms): 673 s on 32 vCPUs (Intel Xeon).", "r²SCAN+rVV10 force constants by finite differences in the DFT code (110 atoms): 2,896 s on 32 vCPUs (Intel Xeon).", "r²SCAN+rVV10 force constants by finite differences in the DFT code, 5 runs (104 to 110 atoms): 274 to 6,356 s each on 16 vCPUs (AMD EPYC, Intel Xeon).", "r²SCAN+rVV10 force constants by finite differences in the DFT code (6 atoms): 301 s on 8 vCPUs (Intel Xeon)."]}